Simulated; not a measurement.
{"formula": "KMn3AlO8", "space_group": "Cm", "property": "refractive index and optical absorption", "method": {"name": "r²SCAN+U by independent particles, moved to HSE06's gap, without excitons, local fields, phonons or spin–orbit coupling", "program": "dft", "known_error": "We have no test on magnets, and in our tests on 54 other crystals with direct gaps over 1.2 eV, it missed the refractive index measured below the gap by 3% on average."}, "notes": ["In a magnet one shift for all transitions is crude, and those within an ion's own shell, which colour many such crystals, are missing.", "The onsets share the error of HSE06's gap. In our tests on 44 magnetic insulators of 3d metals, HSE06 missed the measured gap, mostly an edge of absorption, by 0.7 eV on average, and was usually too wide.", "The remaining notes are on the crystal's structure and ground state.", "In our tests on oxides, the gap in r²SCAN with a U missed measured ones by 0.5 eV on average, and was about as often too wide as too narrow.", "r²SCAN+U can choose the wrong magnetic order, or give one to a crystal that really has none."], "structure": {"cell": {"a": 13.647, "b": 2.872, "c": 9.711, "beta": 134.91}, "sites": [["K", "2a", 0, 0, 0], ["Mn", "2a", 0.1598, 0, 0.8254], ["Mn", "2a", 0.3375, 0, 0.48], ["Mn", "2a", 0.6707, 0, 0.5167], ["Al", "2a", 0.853, 0, 0.1866], ["O", "2a", 0.0467, 0, 0.3795], ["O", "2a", 0.3037, 0, 0.6457], ["O", "2a", 0.3353, 0, 0.2903], ["O", "2a", 0.3492, 0, 0.0504], ["O", "2a", 0.6547, 0, 0.9485], ["O", "2a", 0.6724, 0, 0.7108], ["O", "2a", 0.7034, 0, 0.354], ["O", "2a", 0.9608, 0, 0.6176]], "relaxed_in": "r²SCAN+U (U = 1.7 eV on Mn)", "starting_structure": "a guess, made by putting other elements into another crystal's structure, and relaxing or resizing it with learned potentials"}, "values": {"refractive_index_at_long_wavelengths": 2.31, "electronic_permittivity": 5.35, "refractive_index_at_589_nm": 2.44, "refractive_index_at_589_nm_by_polarisation": {"at 56° from a": 2.36, "at 11° from c": 2.44, "along b": 2.52}, "birefringence_at_long_wavelengths": 0.15, "birefringence_at_589_nm": 0.165, "abbe_number": 13, "onset_of_direct_absorption_at_1_per_μm_eV": 3.33, "onset_above_band_gap_eV": 0.02, "onset_of_direct_absorption_at_10_per_μm_eV": 3.71, "direct_absorption_at_589_nm_per_μm": 0, "efficiency_of_an_ideal_solar_cell_0.5_μm_thick_by_direct_absorption_percent": 1.9}, "ground_state": {"method": "r²SCAN+U", "program": "dft", "energy_above_hull_meV_per_atom": 0, "magnetic_order": "antiferromagnetic"}, "notes_on_the_results": {"notes": ["Every transition is moved up by 1.11 eV, which makes the least direct gap 3.31 eV, as in HSE06. That is also its band gap, to within 0.02 eV.", "The transition across r²SCAN+U's least direct gap is weak: its Kane energy 2|p|²/m is 0.03 eV, as a mean over polarisations. The first transition at that point whose mean Kane energy is 1 eV or more lies 1.85 eV higher.", "Some polarisation reaches 1 per μm at 3.31 eV, and at 3.55 eV all of them do, a spread of 0.24 eV. The first polarisation lies at 3° from a and the last along b, 90° apart. In between, the strongest absorption falls back to 1.6 per μm, at 3.42 eV.", "Up to 10 eV, the mean ε₂, smoothed by 0.1 eV, has a peak of 8.3 at 5.0 eV."]}, "run_times": {"this_property": ["HSE06 single point with band energies (26 atoms, 40 k-points, bands at 6 k-points, spin-polarised): 1.9 min on 16 vCPUs (Intel Xeon).", "r²SCAN+U single point with independent-particle optics (26 atoms, 160 k-points, 200 bands, k·p interpolation between the k-points, spin-polarised): 4.3 min on 16 vCPUs (Intel Xeon).", "r²SCAN+U single point with independent-particle optics (26 atoms, 160 k-points, 1 k-point for the optics, 65 empty bands, spin-polarised): 3.2 min on 16 vCPUs (Intel Xeon).", "Together these used 2.5 vCPU-hours."]}}